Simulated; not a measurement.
{"material": "amorphous Si₅₁Ge₂₅Sr₂₄ oxide", "nominal_atomic_percent": {"Ge": 9.06, "O": 63.77, "Si": 18.48, "Sr": 8.7}, "how_its_cells_were_made": "The learned potential PET-MAD-S 1.6 cooled 6 melts of about 99 atoms (starting temperature 3700 to 4200 K) at 82 to 92 K/ps, with its pressure corrected to DFT's, to 45% of their starting temperature, and then to 300 K in a few ps. VASP, in r²SCAN+rVV10 without spin, then relaxed each glass's atoms and volume at 0 K. Springs kept the hot anions from pairing. So fast a quench leaves more disorder than a real glass has, and the composition may really crystallise or unmix.", "cell": "Number 3 of 6. One cell's values scatter about the glass's.", "atoms_in_the_cell": {"Ge": 9, "O": 62, "Si": 18, "Sr": 8}, "structure": {"method": "A learned potential's quench, last relaxed in r²SCAN+rVV10 by our DFT code.", "cubic_cell_side_angstrom": 11.151, "positions_angstrom": {"Ge": [[4.11, 0.45, 10.35], [6.92, 11.0, 10.36], [6.8, 6.48, 9.0], [11.03, 9.01, 2.53], [3.45, 1.59, 2.28], [9.65, 1.74, 5.46], [0.45, 0.74, 3.39], [1.61, 8.9, 8.03], [2.04, 6.9, 3.85]], "O": [[1.14, 4.58, 1.79], [6.46, 7.83, 10.21], [1.37, 10.47, 7.34], [7.0, 5.16, 1.6], [0.5, 0.64, 5.25], [3.76, 9.81, 3.22], [6.16, 5.17, 10.28], [7.71, 3.21, 0.18], [5.61, 3.5, 5.37], [3.06, 11.05, 5.4], [3.22, 8.29, 7.78], [5.73, 1.11, 9.96], [4.68, 8.25, 1.16], [7.92, 2.36, 5.59], [5.22, 6.58, 8.09], [6.27, 9.94, 0.39], [9.71, 9.21, 9.85], [1.58, 3.48, 8.71], [7.79, 8.95, 5.32], [7.5, 5.2, 7.93], [7.42, 10.24, 8.9], [0.96, 10.2, 3.2], [9.33, 9.79, 7.34], [1.5, 2.24, 0.4], [3.55, 3.25, 1.69], [0.22, 0.08, 10.48], [6.05, 8.55, 3.31], [8.46, 2.35, 8.93], [1.28, 9.0, 9.72], [10.2, 2.45, 10.88], [3.64, 7.2, 3.13], [0.07, 8.85, 0.76], [0.65, 7.37, 2.81], [10.81, 0.76, 1.71], [8.71, 5.59, 10.55], [10.37, 8.75, 5.26], [4.29, 9.9, 10.0], [7.29, 2.86, 3.04], [10.16, 1.88, 3.74], [9.48, 4.62, 2.38], [7.63, 4.82, 4.28], [2.16, 1.8, 6.89], [0.36, 7.81, 7.49], [2.77, 5.86, 8.52], [3.99, 7.46, 10.26], [5.73, 7.4, 5.61], [4.6, 1.08, 3.52], [8.26, 0.71, 11.13], [9.04, 0.06, 5.17], [10.42, 2.97, 6.34], [5.52, 10.24, 5.16], [9.38, 9.34, 2.76], [10.57, 6.15, 5.67], [3.71, 0.53, 0.91], [1.91, 1.71, 3.14], [4.08, 3.35, 7.86], [0.43, 5.51, 9.8], [2.71, 4.54, 10.82], [1.65, 7.84, 5.29], [3.02, 1.28, 9.31], [8.08, 7.68, 8.25], [2.26, 5.31, 4.44]], "Si": [[2.8, 2.49, 8.2], [9.16, 9.71, 5.74], [4.24, 10.86, 4.37], [8.62, 9.16, 8.64], [1.84, 4.91, 9.46], [3.82, 7.1, 8.71], [8.65, 2.19, 10.48], [6.98, 3.29, 4.65], [5.18, 8.71, 10.8], [2.09, 3.66, 0.94], [7.96, 4.38, 2.7], [6.2, 8.75, 4.95], [0.15, 7.55, 5.9], [0.0, 9.61, 10.49], [7.48, 4.81, 0.02], [4.54, 8.51, 2.72], [0.13, 1.37, 0.3], [1.77, 0.4, 6.22]], "Sr": [[0.11, 4.23, 4.12], [8.08, 6.51, 5.98], [4.52, 5.74, 0.92], [10.65, 6.13, 0.76], [4.17, 5.29, 6.08], [6.4, 2.92, 7.84], [9.95, 4.33, 8.37], [8.32, 0.27, 2.53]]}}, "density": {"method": "The volume that VASP's r²SCAN+rVV10 gave after the learned potential's quench.", "known_error": "It was 4% from the measured density (root mean square) in 45 oxide glasses and dense films.", "g_per_cm3": 3.42}, "thermal_conductivity": {"method": "Calculated by the harmonic theory of Allen and Feldman, in r²SCAN+rVV10 without spin, by our plane-wave PAW DFT code. That relaxed the cell's atoms again at its volume, to 0.003 eV/Å, and found its force constants by perturbation theory, at 500 eV and Γ. They were interpolated to 4×4×4 wavevectors, with the long-ranged forces of the Born charges. A mode's diffusivity sums its couplings to the others by the heat flux, and we gave that sum's delta function a Gaussian's standard deviation of 1.3 meV, which is four spacings of the lower half of the modes. The modes have Bose–Einstein statistics, and the structure is frozen at every temperature. Anharmonicity, the long free paths of sound waves, any electrons' heat and a film's interfaces are left out.", "known_error": "It usually reads low, and it failed its check on films. For about 55 bulk oxide glasses at room temperature, it gave a median 0.8 of the measured value, and 0.65 to 1.1 for eight in ten. About a quarter of those were measured as diffusivities, which we multiplied by our own heat capacities. For 19 oxide and nitride films the median was 0.8 too, but that range was 0.5 to 1.6, and it predicted the changes between one laboratory's films no better than assuming none. In–Zn and In–Ga–Zn oxides read 0.45 to 0.75, and no oxide of Hf or Zr could be checked. Other temperatures are nearly unchecked, and the cold values can be much lower still, as Si₃N₄'s was at 100 K.", "at_300_k_w_per_m_k": 0.657, "along_x_y_and_z_at_300_k_w_per_m_k": [0.609, 0.644, 0.718], "by_temperature_w_per_m_k": {"100 K": 0.384, "150 K": 0.495, "200 K": 0.568, "250 K": 0.619, "300 K": 0.657, "400 K": 0.708, "500 K": 0.739, "600 K": 0.759}}, "dielectric_response": {"method": "Perturbation theory in r²SCAN+rVV10 by our DFT code, on a shifted 2×2×2 mesh, with the ions' part from the harmonic modes at Γ. One soft mode can dominate that part in a cell.", "known_error": "These weren't themselves checked against measurements. In 356 oxide cells both constants were a median 2% above those of a method in VASP, whose static constant erred by about 25% against measured oxides. That one was 1.6 to 1.8 times too high for five of nine films with much La or Zr, and only 0.4 to 0.6 of the four highest measured constants, those of Nb₂O₅, SrTa₂O₆, LaLuO₃ and a bismuth borate.", "electronic_dielectric_constant": 2.62, "static_dielectric_constant": 6.95, "mean_born_charges_e": {"Ge": 3.3, "O": -1.72, "Si": 3.18, "Sr": 2.45}}, "run_times": ["r²SCAN+rVV10 relaxation, perturbation theory with a field and Allen–Feldman sums in our DFT code (97 atoms): 495 s on 16 vCPUs (AMD EPYC)."]}